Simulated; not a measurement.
{"formula": "LiInW2O8", "space_group": "C2/c", "property": "infrared spectrum", "method": {"name": "r²SCAN, from the harmonic vibrations at Γ and the Born charges", "program": "dft", "known_error": "In our tests of r²SCAN on 200 measured infrared and Raman lines of 41 crystals, half of the frequencies were within 1.6% and nine in ten within 7%, soft ones worst, but no intensity was compared with a measurement."}, "notes": ["By symmetry, the optical modes are 17Ag + 19Bg, seen in Raman spectra alone; and 16Au + 17Bu, seen in infrared spectra alone.", "Only a few kinds of bond are examined in naming a mode's motion, so it may also stretch others.", "The lines are at their harmonic, transverse frequencies. Stability away from Γ wasn't calculated. Intensities are areas, averaged over directions and for a mole of the formula as it's written. A relative one has the largest as 100, and is null where symmetry forbids the line. Brackets give the direction of the field that is absorbed. Only the main shares of the kinetic energy are given.", "The values leave out spin–orbit coupling.", "The remaining notes are on the crystal's structure and ground state.", "In a wide-gap oxide of Ti, V, Nb, Ta, Mo or W, the gap in r²SCAN is typically 0 to 15% below the measured edge of absorption, by our tests."], "structure": {"cell": {"a": 9.594, "b": 11.665, "c": 4.947, "beta": 90.96}, "sites": [["Li", "4e", 0, 0.1476, 0.25], ["In", "4e", 0, 0.6636, 0.25], ["W", "8f", 0.2421, 0.0899, 0.7474], ["O", "8f", 0.1288, 0.3175, 0.1038], ["O", "8f", 0.121, 0.1882, 0.5994], ["O", "8f", 0.1444, 0.4473, 0.5624], ["O", "8f", 0.1438, 0.0493, 0.0548]], "relaxed_in": "r²SCAN", "starting_structure": "a measured one from the Crystallography Open Database"}, "values": {"infrared_active_lines": 33, "strongest_line_cm-1": 781, "its_intensity_km_per_mol": 2128, "total_intensity_km_per_mol": 11757, "highest_polar_longitudinal_frequency_cm-1": 930, "lines": [{"frequency_cm-1": 72, "symmetry": "Bg", "relative_intensity": null, "raman_active": true, "kinetic_energy": "W 72%, In 16%"}, {"frequency_cm-1": 73, "symmetry": "Ag", "relative_intensity": null, "raman_active": true, "kinetic_energy": "W 53%, In 32%"}, {"frequency_cm-1": 89, "symmetry": "Ag", "relative_intensity": null, "raman_active": true, "kinetic_energy": "W 73%, O 19%"}, {"frequency_cm-1": 91, "symmetry": "Bg", "relative_intensity": null, "raman_active": true, "kinetic_energy": "W 67%, In 21%"}, {"frequency_cm-1": 105, "symmetry": "Au (∥ b)", "relative_intensity": 0, "raman_active": false, "kinetic_energy": "W 88%"}, {"frequency_cm-1": 134, "symmetry": "Bg", "relative_intensity": null, "raman_active": true, "kinetic_energy": "In 56%, W 27%, O 15%"}, {"frequency_cm-1": 138, "symmetry": "Ag", "relative_intensity": null, "raman_active": true, "kinetic_energy": "W 66%, In 19%"}, {"frequency_cm-1": 139, "symmetry": "Bu (⊥ b)", "relative_intensity": 5, "raman_active": false, "kinetic_energy": "In 50%, O 36%"}, {"frequency_cm-1": 145, "symmetry": "Bu (⊥ b)", "relative_intensity": 2, "raman_active": false, "kinetic_energy": "W 68%, In 20%"}, {"frequency_cm-1": 164, "symmetry": "Au (∥ b)", "relative_intensity": 7, "raman_active": false, "kinetic_energy": "In 68%, W 18%"}, {"frequency_cm-1": 170, "symmetry": "Bg", "relative_intensity": null, "raman_active": true, "kinetic_energy": "O 73%, W 22%"}, {"frequency_cm-1": 177, "symmetry": "Ag", "relative_intensity": null, "raman_active": true, "kinetic_energy": "W 37%, Li 22%, O 21%"}, {"frequency_cm-1": 179, "symmetry": "Bg", "relative_intensity": null, "raman_active": true, "kinetic_energy": "In 70%, W 18%"}, {"frequency_cm-1": 182, "symmetry": "Au (∥ b)", "relative_intensity": 0, "raman_active": false, "kinetic_energy": "W 51%, O 34%"}, {"frequency_cm-1": 194, "symmetry": "Bu (⊥ b)", "relative_intensity": 6, "raman_active": false, "kinetic_energy": "In 52%, W 26%, O 21%"}, {"frequency_cm-1": 209, "symmetry": "Au (∥ b)", "relative_intensity": 7, "raman_active": false, "kinetic_energy": "Li 71%, O 25%"}, {"frequency_cm-1": 212, "symmetry": "Ag", "relative_intensity": null, "raman_active": true, "kinetic_energy": "Li 55%, O 17%, W 16%"}, {"frequency_cm-1": 218, "symmetry": "Bg", "relative_intensity": null, "raman_active": true, "kinetic_energy": "O 51%, W 40%"}, {"frequency_cm-1": 229, "symmetry": "Bu (⊥ b)", "relative_intensity": 19, "raman_active": false, "kinetic_energy": "O 87%"}, {"frequency_cm-1": 242, "symmetry": "Bu (⊥ b)", "relative_intensity": 3, "raman_active": false, "kinetic_energy": "O 78%"}, {"frequency_cm-1": 246, "symmetry": "Au (∥ b)", "relative_intensity": 5, "raman_active": false, "kinetic_energy": "O 67%, W 25%"}, {"frequency_cm-1": 253, "symmetry": "Ag", "relative_intensity": null, "raman_active": true, "kinetic_energy": "O 89%"}, {"frequency_cm-1": 256, "symmetry": "Au (∥ b)", "relative_intensity": 0, "raman_active": false, "kinetic_energy": "O 94%"}, {"frequency_cm-1": 264, "symmetry": "Bu (⊥ b)", "relative_intensity": 18, "raman_active": false, "kinetic_energy": "O 68%"}, {"frequency_cm-1": 272, "symmetry": "Bg", "relative_intensity": null, "raman_active": true, "kinetic_energy": "O 70%"}, {"frequency_cm-1": 275, "symmetry": "Ag", "relative_intensity": null, "raman_active": true, "kinetic_energy": "O 86%"}, {"frequency_cm-1": 279, "symmetry": "Bu (⊥ b)", "relative_intensity": 67, "raman_active": false, "kinetic_energy": "O 79%"}, {"frequency_cm-1": 282, "symmetry": "Bg", "relative_intensity": null, "raman_active": true, "kinetic_energy": "Li 65%, O 26%"}, {"frequency_cm-1": 294, "symmetry": "Bu (⊥ b)", "relative_intensity": 16, "raman_active": false, "kinetic_energy": "Li 76%, O 21%"}, {"frequency_cm-1": 298, "symmetry": "Bg", "relative_intensity": null, "raman_active": true, "kinetic_energy": "O 69%, Li 30%"}, {"frequency_cm-1": 307, "symmetry": "Au (∥ b)", "relative_intensity": 12, "raman_active": false, "kinetic_energy": "O 89%"}, {"frequency_cm-1": 319, "symmetry": "Ag", "relative_intensity": null, "raman_active": true, "kinetic_energy": "O 88%"}, {"frequency_cm-1": 322, "symmetry": "Bu (⊥ b)", "relative_intensity": 2, "raman_active": false, "kinetic_energy": "Li 88%"}, {"frequency_cm-1": 329, "symmetry": "Bg", "relative_intensity": null, "raman_active": true, "kinetic_energy": "Li 69%, O 26%"}, {"frequency_cm-1": 338, "symmetry": "Au (∥ b)", "relative_intensity": 3, "raman_active": false, "kinetic_energy": "O 90%"}, {"frequency_cm-1": 339, "symmetry": "Bu (⊥ b)", "relative_intensity": 0, "raman_active": false, "kinetic_energy": "O 95%"}, {"frequency_cm-1": 346, "symmetry": "Bg", "relative_intensity": null, "raman_active": true, "kinetic_energy": "O 93%"}, {"frequency_cm-1": 352, "symmetry": "Ag", "relative_intensity": null, "raman_active": true, "kinetic_energy": "O 97%"}, {"frequency_cm-1": 354, "symmetry": "Au (∥ b)", "relative_intensity": 12, "raman_active": false, "kinetic_energy": "O 85%"}, {"frequency_cm-1": 370, "symmetry": "Ag", "relative_intensity": null, "raman_active": true, "kinetic_energy": "O 92%"}, {"frequency_cm-1": 401, "symmetry": "Ag", "relative_intensity": null, "raman_active": true, "kinetic_energy": "O 97%"}, {"frequency_cm-1": 402, "symmetry": "Bg", "relative_intensity": null, "raman_active": true, "kinetic_energy": "O 85%"}, {"frequency_cm-1": 410, "symmetry": "Bu (⊥ b)", "relative_intensity": 6, "raman_active": false, "kinetic_energy": "O 87%"}, {"frequency_cm-1": 427, "symmetry": "Au (∥ b)", "relative_intensity": 8, "raman_active": false, "kinetic_energy": "O 97%"}, {"frequency_cm-1": 432, "symmetry": "Bg", "relative_intensity": null, "raman_active": true, "kinetic_energy": "O 96%"}, {"frequency_cm-1": 453, "symmetry": "Bu (⊥ b)", "relative_intensity": 6, "raman_active": false, "kinetic_energy": "O 95%"}, {"frequency_cm-1": 456, "symmetry": "Ag", "relative_intensity": null, "raman_active": true, "kinetic_energy": "O 96%"}, {"frequency_cm-1": 474, "symmetry": "Bg", "relative_intensity": null, "raman_active": true, "kinetic_energy": "O 89%", "motion": "stretches W–O"}, {"frequency_cm-1": 491, "symmetry": "Au (∥ b)", "relative_intensity": 14, "raman_active": false, "kinetic_energy": "O 96%", "motion": "stretches W–O"}, {"frequency_cm-1": 506, "symmetry": "Au (∥ b)", "relative_intensity": 10, "raman_active": false, "kinetic_energy": "O 98%"}, {"frequency_cm-1": 512, "symmetry": "Bg", "relative_intensity": null, "raman_active": true, "kinetic_energy": "O 95%"}, {"frequency_cm-1": 535, "symmetry": "Bu (⊥ b)", "relative_intensity": 47, "raman_active": false, "kinetic_energy": "O 95%", "motion": "stretches W–O"}, {"frequency_cm-1": 544, "symmetry": "Ag", "relative_intensity": null, "raman_active": true, "kinetic_energy": "O 99%"}, {"frequency_cm-1": 591, "symmetry": "Bu (⊥ b)", "relative_intensity": 80, "raman_active": false, "kinetic_energy": "O 95%", "motion": "stretches W–O"}, {"frequency_cm-1": 626, "symmetry": "Ag", "relative_intensity": null, "raman_active": true, "kinetic_energy": "O 93%", "motion": "stretches W–O"}, {"frequency_cm-1": 668, "symmetry": "Au (∥ b)", "relative_intensity": 38, "raman_active": false, "kinetic_energy": "O 96%", "motion": "stretches W–O"}, {"frequency_cm-1": 672, "symmetry": "Bg", "relative_intensity": null, "raman_active": true, "kinetic_energy": "O 96%", "motion": "stretches W–O"}, {"frequency_cm-1": 695, "symmetry": "Au (∥ b)", "relative_intensity": 30, "raman_active": false, "kinetic_energy": "O 95%", "motion": "stretches W–O"}, {"frequency_cm-1": 697, "symmetry": "Bu (⊥ b)", "relative_intensity": 6, "raman_active": false, "kinetic_energy": "O 96%", "motion": "stretches W–O"}, {"frequency_cm-1": 701, "symmetry": "Bg", "relative_intensity": null, "raman_active": true, "kinetic_energy": "O 93%", "motion": "stretches W–O"}, {"frequency_cm-1": 719, "symmetry": "Ag", "relative_intensity": null, "raman_active": true, "kinetic_energy": "O 96%", "motion": "stretches W–O"}, {"frequency_cm-1": 776, "symmetry": "Ag", "relative_intensity": null, "raman_active": true, "kinetic_energy": "O 88%", "motion": "stretches W–O"}, {"frequency_cm-1": 781, "symmetry": "Bu (⊥ b)", "relative_intensity": 100, "raman_active": false, "kinetic_energy": "O 89%", "motion": "stretches W–O"}, {"frequency_cm-1": 794, "symmetry": "Bg", "relative_intensity": null, "raman_active": true, "kinetic_energy": "O 91%", "motion": "stretches W–O"}, {"frequency_cm-1": 879, "symmetry": "Bg", "relative_intensity": null, "raman_active": true, "kinetic_energy": "O 99%", "motion": "stretches W–O"}, {"frequency_cm-1": 880, "symmetry": "Au (∥ b)", "relative_intensity": 14, "raman_active": false, "kinetic_energy": "O 99%", "motion": "stretches W–O"}, {"frequency_cm-1": 893, "symmetry": "Au (∥ b)", "relative_intensity": 7, "raman_active": false, "kinetic_energy": "O 93%", "motion": "stretches W–O"}, {"frequency_cm-1": 911, "symmetry": "Bu (⊥ b)", "relative_intensity": 1, "raman_active": false, "kinetic_energy": "O 96%", "motion": "stretches W–O"}, {"frequency_cm-1": 920, "symmetry": "Ag", "relative_intensity": null, "raman_active": true, "kinetic_energy": "O 96%", "motion": "stretches W–O"}]}, "ground_state": {"method": "r²SCAN", "program": "dft", "energy_above_hull_meV_per_atom": 0, "magnetic_order": "none"}, "notes_on_the_results": {"notes": ["The Born charges, as means over directions and each element's atoms, are 1.39 for Li, 4.10 for In, 5.90 for W and −2.16 for O. A line's dipole needn't follow from the mean Born charges, since their principal values run from 4.76 to 7.25 for W and from −4.24 to −0.89 for O."]}, "run_times": {"this_property": ["r²SCAN DFPT Γ-point phonons, permittivity and Born charges with their ground state (24 atoms, 36 k-points, further k-points of its own for the field's response): 58 s on 16 vCPUs (AMD EPYC)."]}}